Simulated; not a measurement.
{"formula": "Sc2Cr2Ge2C", "space_group": "I4/mmm", "property": "plasma frequency and Fermi velocity", "method": {"name": "r²SCAN", "program": "The DFT code and BoltzTraP2 26.3.1", "known_error": "In our tests on 28 metals, its plasma frequencies missed the measured ones by 13% in the median and were mostly too high, most of all in the magnets Fe and FeSn, at 1.7 and 2.6 times the measured."}, "notes": ["BoltzTraP2 interpolated the bands from 7729 irreducible k-points. The sums over the Fermi surface are at 300 K, without spin–orbit coupling, averaged over magnetic domains. The plasma frequency is Drude's, unscreened. All electrons are taken to have one mean free path λ, which isn't calculated. Correlations that make electrons heavier are left out.", "These are the figures of the magnetic order that is given, and can change much with that order.", "The remaining notes are on the crystal's structure and ground state.", "r²SCAN can give a metal moments that are too large, or that the real one lacks, and can choose the wrong order."], "caution": "The crystal's structure or ground state is in some doubt; see the notes after the results.", "structure": {"cell": {"a": 3.978, "c": 13.846}, "sites": [["Sc", "4e", 0, 0, 0.1635], ["Cr", "4c", 0, 0.5, 0], ["Ge", "4e", 0, 0, 0.3682], ["C", "2a", 0, 0, 0]], "relaxed_in": "r²SCAN", "starting_structure": "a calculated one from the Alexandria database"}, "values": {"plasma_frequency_eV": 1.68, "rms_fermi_velocity_1e5_m_per_s": 1.72, "resistivity_times_mean_free_path_1e-16_ohm_m2": 33.7, "lowest_plasma_frequency_eV": 1.56, "highest_plasma_frequency_eV": 1.89, "resistivity_times_mean_free_path_along_best_axis_1e-16_ohm_m2": 27.7, "resistivity_times_mean_free_path_along_worst_axis_1e-16_ohm_m2": 37.7}, "ground_state": {"method": "r²SCAN", "program": "dft", "energy_above_hull_meV_per_atom": 0, "magnetic_order": "antiferromagnetic"}, "notes_on_the_results": {"notes": ["The plasma frequency is 1.56 eV in the ab plane and 1.89 along c, with a root mean square of 1.68. On their own k-mesh, these sums have 0.57 states per eV and atom at the Fermi level.", "The resistivity times λ is 37.7 × 10⁻¹⁶ Ω m² in the ab plane and 27.7 along c, with a harmonic mean of 33.7.", "The remaining notes are on the crystal's structure and ground state.", "In its magnetic order, a distortion shifts atoms by up to 0.03 Å, which is averaged out in the structure that is given."]}, "run_times": {"this_property": ["r²SCAN single point with band energies, 37 runs (28 atoms, 245 k-points, spin-polarised): from 1.9 min (bands at 54 k-points) to 6.9 min (bands at 406 k-points) on 16 vCPUs, summing to 2.8 h.", "BoltzTraP2, band interpolation and Boltzmann transport, 5 runs (28 atoms): from 3 s (24 bands, 54 irreducible k-points) to 50 s (26 bands, 2,769 irreducible k-points) on 4 vCPUs (AMD EPYC), summing to 67 s.", "BoltzTraP2, band interpolation and Boltzmann transport (28 atoms, 26 bands, 7,729 irreducible k-points): 2.9 min on 32 vCPUs (AMD EPYC).", "Together these used 47 vCPU-hours."]}}